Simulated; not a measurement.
{"formula": "Cs2Al2As2O7", "space_group": "Imm2", "property": "band gap under pressure", "method": {"name": "r²SCAN, from cells of slightly less and more volume with the shape and atoms relaxed, at 0 K", "program": "dft", "known_error": "In our tests of r²SCAN on nine mostly stiff crystals without moments, the gap's dE/d ln V was on average 1.0 eV from the measured one and its dE/dP 7 meV per GPa, though a soft crystal's error per GPa can be many times that."}, "notes": ["The remaining notes are on the crystal's structure and ground state.", "The gap in r²SCAN is typically 20 to 30% too narrow, by our tests."], "caution": "Some of these results are doubtful; see the notes after them.", "structure": {"cell": {"a": 5.485, "b": 10.058, "c": 8.894}, "sites": [["Cs", "2a", 0, 0, 0], ["Cs", "2b", 0, 0.5, 0.1463], ["Al", "4d", 0, 0.162, 0.406], ["As", "4d", 0, 0.2984, 0.7269], ["O", "2a", 0, 0, 0.3429], ["O", "4d", 0, 0.1608, 0.6049], ["O", "8e", 0.2433, 0.2464, 0.8437]], "relaxed_in": "r²SCAN", "starting_structure": "a calculated one from the Materials Project"}, "values": {"gap_slope_with_pressure_meV_per_GPa": 4.5, "gap_slope_with_log_volume_eV": -0.22, "least_direct_gap_slope_with_log_volume_eV": -0.22, "hydrostatic_bulk_modulus_GPa": 49.0}, "ground_state": {"method": "r²SCAN", "program": "dft", "energy_above_hull_meV_per_atom": 0, "band_gap_eV": 4.07, "magnetic_order": "none"}, "notes_on_the_results": {"notes": ["With 2% less and more volume (steps of 0.02 in ln V), and the shape and atoms relaxed, the pressure changes by +1.03 and −0.93 GPa, which is a bulk modulus of 49.0 GPa. Each 1% of volume changes a by 0.17%, b by 0.54% and c by 0.29%.", "The r²SCAN gap changes by +2 meV when squeezed and by −7 meV when stretched, so dE/d ln V is −0.22 eV and dE/dP is 4.5 meV per GPa. The two sides differ, so that slope is rough.", "The least direct gap changes by +2 meV when squeezed and by −7 meV when stretched, so its dE/d ln V is −0.22 eV and its dE/dP is 4.5 meV per GPa. The two sides differ, so that slope is rough.", "A slope of under 1 eV in the volume is within the method's error, so even its sign is unsure."]}, "run_times": {"this_property": ["r²SCAN relaxation in a fixed cell, 6 runs (13 atoms, 192 k-points): from 15 s (3 steps) to 36 s (5 steps) on 16 vCPUs (AMD EPYC), summing to 2.2 min.", "r²SCAN single point with band energies, 3 runs (13 atoms, 45 k-points, bands at 38 k-points): 18 to 22 s each on 4 vCPUs (AMD EPYC), summing to 60 s.", "Together these used 40 vCPU-minutes."]}}